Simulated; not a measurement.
{"series": "HfO2 with 1 Mg on cation sites and 1 anion vacancy, in a cell of 32 formula units, as a (111) film", "what_changes": "the strain", "about": "These values are gathered from the members' own records, and the series may have further members that aren't given here. A pair of members is compared in the methods that have both. The methods disagree on it if two put it in opposite orders, each by more than any stated margin, and it's otherwise too close to tell if one is within that margin. Signs are counted likewise. A percentage is null where the mean size is within the margin. Agreement between methods doesn't show that they're right.", "quantities": [{"quantity": "the monoclinic (P2₁/c) phase's energy over that of the polar phase in the film's named orientation, in meV per formula unit"}, {"quantity": "the tetragonal (P4₂/nmc) phase's energy over that of the polar phase in the film's named orientation, in meV per formula unit"}, {"quantity": "the best-oriented polar phase's energy over that of the polar phase in the film's named orientation, in meV per formula unit"}, {"quantity": "the polar phase's gap, in eV", "methods_and_checks": ["DFT, from structures that the learned potential PET-MAD proposed. Each semilocal functional has its own relaxations, and any other method is a single point on those of r²SCAN+rVV10. A film is a bulk cell, strained from its own composition's stress-free polar phase. The gap counts a defect's level. The nearest checks against measurements follow. The HSE06 gap, against a film of Hf0.5Zr0.5O2: 6% too high on 1 value (mark 10%). This met our marks."], "agreement": {"margin": 0.03, "all methods": {"on_each_pair's_order": {"agree": 1, "disagree": 0, "too_close_to_tell": 20}}}}, {"quantity": "the barrier to uniform reversal by the tetragonal structure, in meV per formula unit"}, {"quantity": "the barrier to uniform reversal across the cation planes, in meV per formula unit"}, {"quantity": "the barrier on the lowest free path found, in meV per formula unit"}, {"quantity": "the polarisation that reverses by the tetragonal structure, in μC/cm²", "methods_and_checks": ["DFT, from structures that the learned potential PET-MAD proposed. Each semilocal functional has its own relaxations, and any other method is a single point on those of r²SCAN+rVV10. A film is a bulk cell, strained from its own composition's stress-free polar phase. The nearest checks against measurements follow, for r²SCAN+rVV10. The polarisation by the tetragonal route, against spontaneous ones inferred from Y-doped HfO2 films: 12% off on 3 values (mark 20%). This met our marks. That polarisation, against √3 times the remanent one of (111) HfO2 films with Ce, Y or Zr: 2.1 times as large on 5 values (mark 20%); the changes are 46% off; 2 of 2 go the right way. This missed our marks. A remanent value counts only the part of a film that is polar and switches."]}, {"quantity": "the polarisation that reverses across the cation planes, in μC/cm²", "methods_and_checks": ["DFT, from structures that the learned potential PET-MAD proposed. Each semilocal functional has its own relaxations, and any other method is a single point on those of r²SCAN+rVV10. A film is a bulk cell, strained from its own composition's stress-free polar phase. The nearest checks against measurements follow, for r²SCAN+rVV10. The polarisation by the tetragonal route, against spontaneous ones inferred from Y-doped HfO2 films: 12% off on 3 values (mark 20%). This met our marks. That polarisation, against √3 times the remanent one of (111) HfO2 films with Ce, Y or Zr: 2.1 times as large on 5 values (mark 20%); the changes are 46% off; 2 of 2 go the right way. This missed our marks. A remanent value counts only the part of a film that is polar and switches."]}]}